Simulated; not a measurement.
{"formula": "ZnTiF6", "space_group": "R-3", "property": "point defect", "of": {"defect": "interstitial H"}, "method": {"name": "DD-RSH-CAM supercell at one k-point, with the atoms held where r²SCAN left them after a search in PBEsol, and corrected for its size", "program": "Our DFT code for the hybrid's energies, with VASP 6.6.1 for the search and the defect's orbitals, our DFT code for the band gap and the permittivities, and pydefect 0.10.1 for the correction", "known_error": "This sort of defect wasn't checked systematically, but donors' levels deeper than 0.1 eV were 0.4 eV from measured ones on average, and anion vacancies' 0.2 eV. Those checks against measurement, and any on this hybrid's levels in the notes, took its energies from VASP, and weren't repeated with our DFT code's, which are used here."}, "notes": ["Charges from +1 to −1 were calculated, in a supercell of 64 atoms whose images lie 10.3 Å apart. There, at one mean-value k-point, away from Γ, VASP relaxed eleven defect structures with PBEsol, and then, with r²SCAN, the best at each charge that the defect held. A relaxation stops, often at its first step in the second functional, once it is predicted to gain under 4 meV more in the first or 8 meV in the second, and that gain is counted. One that runs out of steps may have up to 50 meV left. The size correction (after Kumagai and Oba) uses a static permittivity of 8.3 to 9.2 by axis.", "Only its likeliest places were calculated, so a lower one may have been missed. Only the nearest neighbours are listed, so longer bonds may be left out.", "The remaining notes are on the crystal's structure and ground state.", "The gap of a halide in r²SCAN is typically 25 to 35% too narrow, by our tests."], "caution": "Some of these results are doubtful; see the notes after them.", "structure": {"cell": {"a": 5.147, "c": 13.513}, "sites": [["Zn", "3a", 0, 0, 0], ["Ti", "3b", 0, 0, 0.5], ["F", "18f", 0.0135, 0.4004, 0.2468]], "relaxed_in": "r²SCAN", "starting_structure": "a calculated one from the Materials Project"}, "values": {"host_band_gap_eV": 10.75, "stable_charges": [1, 0, -1], "transition_levels": [{"charges": "+1/0", "above_valence_band_eV": 8.35, "below_conduction_band_eV": 2.4}, {"charges": "0/-1", "above_valence_band_eV": 9.94, "below_conduction_band_eV": 0.81}]}, "ground_state": {"method": "r²SCAN", "program": "our DFT code", "energy_above_hull_meV_per_atom": 0, "magnetic_order": "none"}, "notes_on_the_results": {"notes": ["VASP then ran DD-RSH-CAM on three of the defect's structures and on the perfect cell, with the atoms held. Those are the states that were stable in r²SCAN or might become so, and the hybrid hasn't tested any other charge. The valence-band top is the perfect cell's highest level, moved by r²SCAN's step from its k-point to the true top, and the gap of 10.7 eV is DD-RSH-CAM's by our DFT code. DD-RSH-CAM's share of exact exchange falls from 100% at short range to 39% at long range, which is the inverse of the crystal's electronic permittivity, and is half way between at 0.3 Å. Where a band edge is made of d levels whose shell isn't full, DD-RSH-CAM's gap can be far too wide: by 1 to 3 eV in the monoxides from MnO to NiO (Liu et al., 2020, J. Phys.: Condens. Matter 32, 015502). In our tests it is 0.7 eV too wide in TiO₂, whose shell is empty, and in LiCoO₂, whose cobalt has no moment, it is 6.5 eV where HSE06 gives 4.2. Our DFT code then ran each of VASP's DD-RSH-CAM supercells again, with its own PAW files, starting from VASP's spins, and sought no other spin. The hybrid's energies and forces, the potentials for its size corrections and the perfect cell's levels are all our DFT code's. VASP's runs give only the shapes and heights of the defect's orbitals, which decide whether a state counts, and the atoms' shares of the spin.", "As the Fermi level rises through the gap, the defect's charge goes from +1 to 0, then −1. (+1/0) lies 8.35 eV above the valence-band top and 2.40 eV below the conduction-band bottom. (0/−1) lies 9.94 eV above the valence-band top and 0.81 eV below the conduction-band bottom.", "Counting from the valence-band top, the study from r²SCAN's energies, in HSE06's gap of 6.5 eV, has (+1/0) at 5.39 eV; (0/−1) at 6.48 eV. That puts (+1/0) 1.15 eV and (0/−1) 0.06 eV below HSE06's conduction-band bottom.", "At a charge of +1, it has 2 F at 1.11 to 1.20 Å. At a charge of 0, with one unpaired electron and 97% of the atoms' spin on one Ti, it has 2 F at 1.13 to 1.17 Å. At a charge of −1, it has 1 Zn at 1.66 Å and 1 Ti at 1.75 Å, and one F atom has moved 0.9 Å away from it.", "At a charge of 0, DD-RSH-CAM leaves a force of 2.6 eV/Å, net of any in the perfect cell, on an atom, so that state might gain up to some tenths of an eV by relaxing.", "In the study in r²SCAN, the last electron at a charge of −1 is bound hardly more deeply, if at all, than one that traps itself in the perfect crystal, which gains 1.21 eV with its self-interaction avoided. So it may belong or pass to the host, and that charge may not be stable.", "The remaining notes are on the crystal's structure and ground state.", "An estimate puts this formula's other structure higher. It rests on a stored DFT result in ABINIT's r²SCAN, shifted by a fit to the scale of our DFT code's r²SCAN. Only the shift depends on a structure that a learned potential relaxed."]}, "run_times": {"this_property": ["Our DFT code, r²SCAN DFPT permittivity and Born charges with their ground state (8 atoms, 98 k-points, further k-points of its own for the field's response): 8 s on 16 vCPUs (AMD EPYC).", "Our DFT code, RPA@r²SCAN dielectric matrix at one q-point with its ground state (8 atoms, 9 k-points, 928 empty bands, 150 eV screening cutoff): 9 s on 16 vCPUs (Intel Xeon).", "Our DFT code, DD-RSH-CAM single point (8 atoms, 4×4×4 k-mesh): 13 s on 16 vCPUs (Intel Xeon).", "Our DFT code, r²SCAN single point (8 atoms, 98 k-points): 4 s on 4 vCPUs (AMD EPYC).", "Our DFT code, HSE06 single point (8 atoms, 4×4×4 k-mesh): 8 s on 16 vCPUs (AMD EPYC).", "Our DFT code, r²SCAN single point with band energies (8 atoms, 6×6×6 k-mesh, bands at 4 k-points): 6 s on 4 vCPUs (Intel Xeon).", "Our DFT code, r²SCAN DFPT Γ-point phonons, permittivity and Born charges with their ground state (8 atoms, 98 k-points, further k-points of its own for the field's response): 15 s on 16 vCPUs (AMD EPYC).", "pydefect, finite-size charge corrections, 15 runs: 2 to 5 s each on 4 vCPUs, summing to 38 s.", "Our DFT code, DD-RSH-CAM single point of a supercell, 4 runs (1 k-point): from 2.9 min (64 atoms) to 7.2 min (65 atoms, spin-polarised) on 4 vCPUs (Intel Xeon), summing to 19 min.", "Its runs, timed or not, include those on the perfect crystal, and the semilocal search for the defect's structures."]}}